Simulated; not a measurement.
{"formula": "Cu4O(PO4)2", "space_group": "Pnma", "property": "magnetic ground state among collinear orders", "method": {"name": "r²SCAN", "program": "dft", "known_error": "On insulators without a U in our tests, it told rightly whether a magnet has a net moment or is an antiferromagnet in 124 of 135, missed measured ordered moments by 0.4 μB on average, and gave an order to 9 of 22 that really have none. Its competing phases and elements may have used one too. Put on one zero, their energies agreed within 0.13 meV per atom in nine of ten, but about one magnetic run in fifty ended in another state."}, "notes": ["The moments are spins alone, and a site's is that within a sphere whose radius is about 0.4 of its atom's shortest bond.", "A label such as Cu1 counts that element's sites, in the structure's order."], "caution": "Some of these results are doubtful; see the notes after them.", "structure": {"cell": {"a": 8.083, "b": 6.243, "c": 13.493}, "sites": [["Cu", "4c", 0.0688, 0.25, 0.0876], ["Cu", "4c", 0.357, 0.25, 0.9454], ["Cu", "8d", 0.1454, 0.0051, 0.6575], ["P", "4c", 0.1554, 0.25, 0.4175], ["P", "4c", 0.4984, 0.25, 0.6571], ["O", "4c", 0.0909, 0.25, 0.5266], ["O", "4c", 0.0986, 0.25, 0.7439], ["O", "4c", 0.121, 0.25, 0.9296], ["O", "4c", 0.3009, 0.25, 0.0898], ["O", "4c", 0.3405, 0.25, 0.4182], ["O", "8d", 0.0913, 0.0452, 0.3643], ["O", "8d", 0.1106, 0.5484, 0.152]], "relaxed_in": "r²SCAN", "starting_structure": "a calculated one from the Materials Project"}, "values": {"magnetic_order": "ferrimagnetic", "kind_of_order_is_decided_in_this_method": true, "net_moment_μB_per_formula_unit": 0.0, "site_moments_μB": {"Cu1": [0.69, -0.69], "Cu2": [0.67, -0.67], "Cu3": [0.65, -0.65], "O1": [0.07, -0.07], "O3": [0.06, -0.06, 0.02, -0.02], "O4": [0.2, -0.2, 0.03, -0.03], "O5": [0.02, -0.02], "O6": [0.09, -0.09, 0.04, -0.04], "O7": [0.08, -0.08, 0.0]}, "list_of_orders": [{"order": "spins opposed in half of the Cu1–Cu3 pairs at 2.95 Å, all of the Cu1–Cu2 pairs at 3.02 Å and all of the Cu1–Cu1 pairs at 4.05 Å", "energy_meV_per_magnetic_atom": -14.7}, {"order": "spins opposed in half of the Cu1–Cu3 pairs at 2.95 Å, all of the Cu1–Cu2 pairs at 3.02 Å and none of the Cu1–Cu1 pairs at 4.05 Å", "energy_meV_per_magnetic_atom": -14.4}, {"order": "the ground state's order (spins opposed in half of the Cu1–Cu3 pairs at 2.95 Å, half of the Cu1–Cu2 pairs at 3.02 Å and all of the Cu1–Cu1 pairs at 4.05 Å)", "energy_meV_per_magnetic_atom": -13.8}, {"order": "spins opposed in all of the Cu1–Cu3 pairs at 2.95 Å, none of the Cu1–Cu2 pairs at 3.02 Å and all of the Cu1–Cu1 pairs at 4.05 Å", "energy_meV_per_magnetic_atom": -10.0}, {"order": "parallel spins", "energy_meV_per_magnetic_atom": 0}]}, "ground_state": {"method": "r²SCAN", "program": "dft", "energy_above_hull_meV_per_atom": 7}, "notes_on_the_results": {"notes": ["By their coarse meshes of k-points, the list's energies can be several meV off.", "Its opposed Cu moments are equal, as in an antiferromagnet, and it counts as ferrimagnetic only because the cell that was calculated lacks the symmetry that relates their sites in the structure that is given. Spins are opposed in half of the Cu1–Cu3 pairs at 2.96 Å and in half of the Cu1–Cu2 pairs at 3.02 Å.", "This is the lowest state found from 87 collinear starts. The list's distances and energies, per Cu, are from rougher runs with fewer k-points, on the structure relaxed from parallel spins. With the two compared states relaxed and with the full k-points, this state lies 16.1 meV per Cu below parallel spins. The order that is lowest in the list has no final run to set against this one, so the pattern of the opposed spins is in doubt. The list leaves out further states, from −13.3 up.", "In its magnetic order, a distortion shifts atoms by up to 0.04 Å, which is averaged out in the structure that is given. Before that averaging, 3/4 of Cu2 has 5 O at 1.92 to 2.22 Å and 1/4 has 5 O (2 at 1.92, 1 at 2.00 and 2 at 2.18 Å); half of Cu1 has 5 O at 1.85 to 2.16 Å and half has 5 O at 1.85 to 2.18 Å.", "Without a U, the gap in r²SCAN of a compound with moments on an open d shell can be several times too narrow."]}}